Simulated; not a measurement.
{"material": "amorphous SiO₂/largely crystalline HfO₂ with an oxide layer of 50% Lu and 50% Pm", "family": "dipole layers between amorphous silica and largely crystalline hafnia", "design": {"dopant": "Lu", "codopant": "Pm", "share": 50}, "added_cations_1e14_per_cm2": {"Lu": 3.63, "Pm": 3.63}, "method": "Learned potentials made this structure. NEP89 quenched the two films, and PET-MAD relaxed them, and then, with every mass set to 25 u, melted the middle of the stack at 5000 K, held it at 3200 K for 4.5 ps, cooled it to 1400 K in 9 ps and then to 100 K, and relaxed it. r²SCAN in our DFT code at 500 eV (PAW, Γ point, dipole correction) then relaxed it for up to 12 steps, towards 0.12 eV/Å. Atoms tagged 0 stayed where the potentials put them, and those tagged 2 moved as one body. The undoped stacks' and crystalline oxides' values were calculated beforehand in our DFT code, with the same PAW files. A threshold shift is the vacuum step of a blank, which is the same stack with a layer of HfO₂, less this stack's. The learned potential is poor for open 4f shells, so it melted La in place of Pm, and only the DFT relaxation tells the two apart. There Pm is trivalent, with its 4f electrons held in the core, so their levels are left out of the gap.", "check_against_measurements": "This method missed its check: for six elements, differences between mean shifts were 0.32 V off, where 0.25 was allowed and predicting no change gives 0.44. That supports a large change's direction, and not its size. The other quantities are unchecked. No measured shift was compared for Lu. No measured shift was compared for Pm.", "limits": "There is no silicon channel, gate metal or fixed charge, and the layer was put at the interface by hand. The potentials have no explicit long-range electrostatics. PET-MAD's energies favour large dipoles more than r²SCAN's do, so it probably exaggerates differences between layers. The slab's free faces can set its gap. The melt's height is fixed by an assumed volume for each oxide, which the added thickness mostly repeats.", "note": "This is one small glass. Its step scatters from glass to glass by 0.6 to 1.2 V, depending on the layer, so only the mean of many is a prediction. A state's shares are as our DFT code divides it among the atoms, and another division would give other shares.", "caution": "Some of these results are doubtful; see the notes after them.", "zero_of_the_shifts": "The blank only adds HfO₂ to HfO₂, which should shift nothing, yet its vacuum step lies 0.26 ± 0.05 V from that of the stack with no layer, for an unknown cause. So the zero of these shifts is unsure by about that much, and those from the blank were mostly more negative than the measured ones.", "threshold_shift_of_all_cells_V": {"mean": -0.48, "standard_error": 0.073, "cells": 127, "mean_from_the_stack_with_no_layer": -0.215}, "r2SCAN": {"vacuum_step_hafnia_less_silica_eV": -0.123, "slab_gap_eV": 4.367, "highest_filled_state_shares": {"Si": 0.0, "O": 0.89, "Hf": 0.03, "Pm": 0.01, "Lu": 0.08}, "lowest_empty_state_shares": {"Si": 0.2, "O": 0.66, "Hf": 0.02, "Pm": 0.11, "Lu": 0.02}, "threshold_shift_V": -1.417, "largest_force_left_eV_per_angstrom": 0.118, "dopants": {"Lu": {"effective_coordination_number": 5.16, "oxygen_bond_angstrom": 2.186, "share_of_its_oxygens_on_Si": 0.21, "share_of_its_oxygens_on_Hf": 0.74}, "Pm": {"effective_coordination_number": 6.16, "oxygen_bond_angstrom": 2.398, "share_of_its_oxygens_on_Si": 0.5, "share_of_its_oxygens_on_Hf": 0.62}}, "Si_O_Si_bridges": 43, "oxygens_on_one_Si": 10, "O_O_bonds": 0}, "structure_from_the_learned_potentials": {"cell_angstrom": [10.5, 10.5, 29.0], "elements": "Si O Si O O O O Si Si Si O Si Si O O O O O Si O O O Si Si O O Si O O Si Si O Si O O O O O Si O O Si O O O O O Si Si O O O O Si Si O O O O O O Si Si O O O O Si O Si O O O Hf Hf O Hf Hf O Hf Hf O O O O O O O O O Hf Hf Hf O O O O O O O Hf Hf Hf Hf O O O O Hf O O O Hf O O Hf O O O O O Hf O O O O O Hf O O O O Hf O Hf Hf Hf Hf O O O O O Hf O O Pm Lu Lu O O Lu O O Pm O O O O Lu O Pm Pm O", "tags": "11111001000011011001110101010110000100111000010100101100000111001011101122211121121121111122211112121112121211111212221211212212111211111211122111111111111111111111", "positions_angstrom": [[6.369, 7.008, 9.518], [4.739, 0.752, 14.491], [0.784, 3.913, 10.572], [3.349, 1.393, 12.294], [4.814, 10.286, 10.867], [4.228, 0.771, 5.962], [3.615, 0.023, 8.317], [10.43, 6.546, 10.097], [8.544, 1.323, 6.078], [1.654, 8.799, 6.583], [7.317, 7.693, 6.06], [6.32, 3.353, 6.114], [6.857, 5.819, 12.428], [6.865, 3.094, 10.245], [10.498, 6.438, 8.504], [6.495, 6.146, 10.868], [9.578, 7.73, 10.7], [3.289, 8.769, 6.413], [4.272, 9.977, 6.932], [6.68, 8.516, 9.934], [8.99, 9.62, 14.446], [10.376, 0.202, 12.448], [1.027, 1.058, 5.794], [5.696, 3.037, 9.135], [3.034, 5.487, 7.979], [4.46, 2.193, 9.837], [7.544, 6.204, 6.702], [1.481, 6.85, 10.646], [8.376, 9.32, 7.943], [3.778, 1.058, 10.755], [7.289, 3.068, 11.817], [3.107, 3.1, 7.088], [0.102, 6.146, 6.924], [7.594, 2.522, 5.53], [7.888, 10.376, 5.662], [8.478, 1.932, 11.907], [9.104, 5.886, 6.395], [1.35, 9.315, 8.124], [3.238, 1.119, 13.946], [9.694, 0.325, 9.972], [10.082, 5.005, 10.523], [2.081, 4.222, 7.624], [1.308, 1.248, 7.399], [0.946, 4.78, 6.616], [2.177, 1.953, 5.015], [0.322, 2.456, 11.012], [8.712, 1.345, 7.723], [6.413, 9.918, 10.665], [7.343, 9.203, 6.663], [6.665, 4.953, 6.122], [6.214, 2.575, 12.905], [1.139, 9.95, 5.535], [7.204, 9.885, 12.061], [4.114, 5.669, 9.139], [8.544, 0.18, 8.847], [5.803, 9.532, 7.054], [6.145, 2.661, 7.593], [0.892, 7.412, 6.274], [7.179, 6.339, 8.281], [7.834, 4.518, 12.292], [1.465, 3.768, 9.086], [9.838, 1.244, 11.354], [2.012, 0.276, 8.511], [4.918, 3.121, 5.277], [1.74, 4.48, 11.779], [10.025, 1.533, 5.434], [2.236, 0.626, 10.122], [2.478, 5.931, 11.633], [5.194, 4.527, 8.899], [3.613, 2.255, 5.788], [4.834, 7.097, 8.969], [7.12, 0.45, 9.617], [1.956, 9.458, 22.136], [8.962, 7.787, 23.266], [0.223, 5.35, 21.658], [10.439, 6.472, 15.911], [8.96, 2.428, 20.996], [0.119, 0.238, 14.95], [8.972, 4.361, 22.163], [3.565, 5.387, 17.631], [5.435, 7.58, 19.504], [7.213, 6.542, 23.394], [6.831, 3.806, 16.519], [7.35, 0.874, 20.861], [5.461, 1.395, 22.84], [5.417, 6.392, 17.841], [9.106, 4.324, 17.736], [8.874, 1.586, 18.92], [7.191, 6.104, 19.697], [0.379, 9.198, 16.137], [3.704, 0.059, 22.673], [7.205, 0.059, 22.684], [5.46, 7.795, 23.259], [3.762, 8.679, 19.951], [3.732, 3.44, 20.623], [1.646, 4.262, 17.405], [2.027, 6.874, 17.724], [3.715, 8.981, 23.976], [0.52, 1.263, 16.856], [8.963, 1.391, 22.856], [2.35, 2.348, 17.056], [5.112, 10.04, 16.208], [3.714, 0.103, 19.029], [3.723, 5.354, 21.656], [0.299, 6.152, 19.685], [1.962, 1.395, 22.838], [3.661, 6.055, 19.682], [1.952, 6.888, 21.459], [7.34, 5.466, 17.579], [3.59, 0.913, 20.895], [2.063, 1.739, 19.006], [0.138, 8.792, 19.899], [1.965, 2.473, 21.03], [5.473, 4.368, 22.153], [6.63, 9.087, 15.309], [0.202, 0.057, 22.683], [5.454, 6.887, 21.454], [3.713, 6.54, 23.397], [3.643, 0.744, 17.073], [0.208, 8.977, 23.984], [4.062, 3.512, 17.215], [0.175, 0.15, 18.751], [7.202, 8.98, 23.985], [3.948, 5.766, 15.679], [1.972, 4.365, 22.154], [0.213, 6.536, 23.403], [7.215, 3.433, 20.58], [7.228, 5.351, 21.656], [0.21, 3.443, 20.597], [9.175, 1.703, 15.012], [7.1, 8.793, 19.847], [5.462, 9.46, 22.124], [7.138, 0.2, 18.843], [8.922, 9.599, 18.172], [0.151, 5.593, 17.677], [8.882, 7.868, 19.666], [5.472, 2.446, 21.034], [1.959, 7.79, 23.265], [7.359, 6.544, 15.953], [2.095, 10.453, 14.09], [0.192, 0.871, 20.765], [8.966, 6.884, 21.458], [8.956, 9.454, 22.139], [1.926, 7.784, 19.561], [2.815, 6.898, 12.849], [5.455, 1.363, 19.266], [5.037, 3.725, 14.962], [8.913, 8.164, 16.118], [8.912, 8.519, 12.554], [4.05, 8.525, 15.556], [3.713, 5.555, 10.684], [8.504, 2.432, 16.899], [2.778, 2.388, 14.867], [6.921, 0.84, 16.871], [1.686, 9.037, 11.946], [8.919, 6.929, 17.943], [0.412, 8.143, 13.333], [5.608, 5.487, 13.415], [5.372, 9.444, 18.168], [5.654, 7.17, 14.887], [7.504, 7.103, 13.157], [1.898, 7.536, 15.225], [7.278, 0.692, 14.069], [1.947, 9.654, 18.554]]}, "structure_after_r2SCAN": {"cell_angstrom": [10.5, 10.5, 29.0], "elements": "Si O Si O O O O Si Si Si O Si Si O O O O O Si O O O Si Si O O Si O O Si Si O Si O O O O O Si O O Si O O O O O Si Si O O O O Si Si O O O O O O Si Si O O O O Si O Si O O O Hf Hf O Hf Hf O Hf Hf O O O O O O O O O Hf Hf Hf O O O O O O O Hf Hf Hf Hf O O O O Hf O O O Hf O O Hf O O O O O Hf O O O O O Hf O O O O Hf O Hf Hf Hf Hf O O O O O Hf O O Pm Lu Lu O O Lu O O Pm O O O O Lu O Pm Pm O", "tags": "11111001000011011001110101010110000100111000010100101100000111001011101122211121121121111122211112121112121211111212221211212212111211111211122111111111111111111111", "positions_angstrom": [[6.366, 6.952, 9.532], [4.585, 0.698, 14.363], [0.767, 3.924, 10.591], [3.299, 1.405, 12.199], [4.782, 10.257, 10.784], [4.228, 0.771, 5.962], [3.615, 0.023, 8.317], [10.537, 6.577, 10.079], [8.544, 1.323, 6.078], [1.654, 8.799, 6.583], [7.317, 7.693, 6.06], [6.32, 3.353, 6.114], [6.896, 5.62, 12.397], [6.817, 3.001, 10.228], [10.498, 6.438, 8.504], [6.561, 6.064, 10.846], [9.843, 7.879, 10.653], [3.289, 8.769, 6.413], [4.272, 9.977, 6.932], [6.694, 8.466, 9.894], [8.73, 9.383, 14.324], [10.39, 0.14, 12.387], [1.027, 1.058, 5.794], [5.661, 3.009, 9.122], [3.034, 5.487, 7.979], [4.391, 2.182, 9.775], [7.544, 6.204, 6.702], [1.611, 6.809, 10.552], [8.376, 9.32, 7.943], [3.746, 1.026, 10.696], [7.231, 2.874, 11.8], [3.107, 3.1, 7.088], [0.102, 6.146, 6.924], [7.594, 2.522, 5.53], [7.888, 10.376, 5.662], [8.404, 1.741, 11.851], [9.104, 5.886, 6.395], [1.35, 9.315, 8.124], [3.079, 0.956, 13.781], [9.717, 0.321, 9.933], [10.113, 5.08, 10.564], [2.081, 4.222, 7.624], [1.308, 1.248, 7.399], [0.946, 4.78, 6.616], [2.177, 1.953, 5.015], [0.239, 2.486, 11.021], [8.712, 1.345, 7.723], [6.371, 9.876, 10.591], [7.343, 9.203, 6.663], [6.665, 4.953, 6.122], [6.117, 2.364, 12.831], [1.139, 9.95, 5.535], [7.136, 9.79, 11.984], [4.115, 5.629, 9.148], [8.544, 0.18, 8.847], [5.803, 9.532, 7.054], [6.145, 2.661, 7.593], [0.892, 7.412, 6.274], [7.179, 6.339, 8.281], [7.824, 4.294, 12.263], [1.45, 3.778, 9.094], [9.825, 1.206, 11.336], [2.012, 0.276, 8.511], [4.918, 3.121, 5.277], [1.75, 4.469, 11.787], [10.025, 1.533, 5.434], [2.193, 0.583, 10.112], [2.531, 5.894, 11.618], [5.205, 4.511, 8.862], [3.613, 2.255, 5.788], [4.821, 7.065, 9.017], [7.096, 0.418, 9.573], [1.71, 8.994, 21.797], [8.716, 7.323, 22.927], [-0.024, 4.886, 21.319], [10.259, 6.149, 15.612], [8.719, 1.969, 20.669], [-0.074, -0.07, 14.697], [8.725, 3.897, 21.824], [3.304, 5.009, 17.307], [5.19, 7.156, 19.174], [6.966, 6.078, 23.055], [6.601, 3.488, 16.139], [7.099, 0.42, 20.526], [5.214, 0.931, 22.501], [5.156, 6.044, 17.446], [8.88, 3.966, 17.381], [8.628, 1.174, 18.601], [6.917, 5.657, 19.339], [0.208, 8.925, 15.974], [3.457, -0.404, 22.334], [6.958, -0.405, 22.346], [5.213, 7.332, 22.921], [3.542, 8.259, 19.628], [3.482, 2.998, 20.292], [1.426, 3.895, 17.167], [1.777, 6.515, 17.411], [3.468, 8.518, 23.637], [0.284, 0.952, 16.577], [8.716, 0.927, 22.517], [2.121, 2.013, 16.803], [4.849, 9.757, 15.936], [3.474, -0.306, 18.719], [3.476, 4.89, 21.317], [0.077, 5.714, 19.368], [1.715, 0.931, 22.499], [3.441, 5.628, 19.342], [1.705, 6.424, 21.12], [7.116, 5.116, 17.249], [3.368, 0.484, 20.576], [1.832, 1.324, 18.716], [-0.11, 8.363, 19.56], [1.714, 2.024, 20.715], [5.226, 3.904, 21.814], [6.133, 8.86, 14.706], [-0.045, -0.407, 22.344], [5.207, 6.423, 21.115], [3.466, 6.076, 23.058], [3.35, 0.378, 16.784], [-0.038, 8.513, 23.646], [3.861, 3.154, 16.914], [-0.058, -0.281, 18.377], [6.956, 8.516, 23.646], [3.62, 5.382, 15.341], [1.725, 3.901, 21.816], [-0.034, 6.072, 23.064], [6.972, 2.982, 20.251], [6.981, 4.888, 21.317], [-0.041, 2.993, 20.267], [8.991, 1.406, 14.745], [6.848, 8.362, 19.537], [5.215, 8.996, 21.785], [6.898, -0.222, 18.526], [8.657, 9.18, 17.852], [-0.069, 5.222, 17.364], [8.638, 7.459, 19.37], [5.222, 1.997, 20.708], [1.712, 7.326, 22.926], [7.104, 6.338, 15.734], [2.061, 10.196, 13.844], [-0.059, 0.414, 20.427], [8.719, 6.42, 21.119], [8.71, 8.99, 21.8], [1.689, 7.378, 19.262], [2.779, 6.924, 12.809], [5.22, 0.965, 18.922], [4.819, 3.429, 14.712], [8.792, 7.765, 15.836], [8.781, 8.394, 12.431], [3.727, 8.197, 15.557], [3.768, 5.449, 10.704], [8.295, 2.074, 16.622], [2.496, 2.18, 14.662], [6.709, 0.45, 16.517], [1.531, 8.922, 11.837], [8.722, 6.522, 17.655], [0.274, 8.135, 13.319], [5.563, 5.293, 13.267], [5.172, 9.077, 17.854], [5.285, 6.869, 14.792], [7.695, 6.812, 13.093], [1.685, 7.304, 15.057], [7.04, 0.434, 13.977], [1.718, 9.249, 18.288]]}, "notes_on_the_results": {"known_limit": "Where our DFT code holds a lanthanide's 4f shell in the core, it uses pslibrary's PAW files with an added f projector. That projector was set by agreement with VASP, so a repeat in VASP isn't wholly independent. "}, "run_times": ["melt and quench of 2 cells with the learned potential PET-MAD, 64 runs (164 atoms): 2,799 to 5,466 s each on 4 vCPUs (AMD EPYC, Intel Xeon).", "r²SCAN relaxation in our DFT code, 128 runs (164 atoms): 192 to 1,588 s each on 16 vCPUs (AMD EPYC, Intel Xeon).", "HSE06 single point in our DFT code, 4 runs (164 atoms): 889 to 1,066 s each on 16 vCPUs (Intel Xeon)."]}